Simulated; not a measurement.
{"formula": "Ti2Ta2Nb3", "space_group": "C2/m", "property": "relaxed structure and formation energy", "method": {"name": "r²SCAN", "program": "dft", "known_error": "On alloys and other crystals with few anions or none in our tests, it missed measured formation enthalpies by 0.05 eV per atom and volumes by 1.5% on average. Its competing phases and elements may have used any of our builds. Put on one zero, their energies agreed within 0.13 meV per atom in nine of ten, but about one magnetic run in fifty ended in another state."}, "notes": ["A learned potential took the relaxation's first steps, and DFT finished it. No distortion of lower symmetry was looked for, except any that an order of spins or orbitals brings, so the crystal may be unstable against one.", "The values with spin–orbit coupling rest on a further run, with no atom moved. All the others leave it out.", "The hull is built from a list of measured and predicted phases of these elements, in the same method. Most of those were relaxed by a learned potential and then loosely by DFT, which in a few left the potential's cell as it was.", "In our tests the cohesive energies of 22 transition metals missed by 0.4 eV per atom on average, and a compound carries its elements' errors in proportion.", "The states at the Fermi level are averaged over about 0.1 eV.", "A label such as Nb1 counts that element's sites, in the structure's order.", "The formation energy is relative to ω-Ti (lower in r²SCAN than its usual form), bcc Ta and bcc Nb.", "Our list of phases has no other structure of this formula, so none was compared."], "structure": {"cell": {"a": 10.169, "b": 3.309, "c": 7.498, "beta": 99.82}, "sites": [["Ti", "4i", 0.4328, 0, 0.2862], ["Ta", "4i", 0.2889, 0, 0.8613], ["Nb", "2a", 0, 0, 0], ["Nb", "4i", 0.1513, 0, 0.4315]], "relaxed_in": "r²SCAN", "before_relaxation": {"source": "a calculated one from the Alexandria database", "space_group": "C2/m", "cell": {"a": 10.267, "b": 3.318, "c": 7.451, "beta": 98.9}, "sites": [["Ti", "4i", 0.4315, 0, 0.2857], ["Ta", "4i", 0.2885, 0, 0.8602], ["Nb", "2a", 0, 0, 0], ["Nb", "4i", 0.1493, 0, 0.4312]]}}, "values": {"formation_energy_eV_per_atom": 0.051, "energy_above_hull_meV_per_atom": 54, "cohesive_energy_eV_per_atom": 6.32, "band_gap_eV": 0.0, "states_at_fermi_level_per_eV_per_atom": 1.56, "unenhanced_sommerfeld_coefficient_mJ_per_K2_per_mol_of_atoms": 3.69, "density_g_per_cm3": 9.84, "volume_Å3_per_atom": 17.76, "magnetic_order": "none", "formation_energy_with_spin_orbit_eV_per_atom": 0.048, "band_gap_with_spin_orbit_eV": 0.0, "states_at_fermi_level_with_spin_orbit_per_eV_per_atom": 1.57, "dimensions_of_bonding": 3, "is_polar": false, "nearest_neighbours_Å": {"Nb–Nb": 2.67, "Ta–Nb": 2.77, "Ti–Nb": 2.83}, "neighbours": {"Ti": "7 Nb at 2.83 to 3.23 Å, 4 Ta (2 at 2.86, 1 at 3.21 and 1 at 3.27 Å) and 3 Ti (1 at 3.26 and 2 at 3.31 Å)", "Ta": "6 Nb (4 at 2.77 to 2.90 and 2 at 3.28 to 3.29 Å), 4 Ti (2 at 2.86, 1 at 3.21 and 1 at 3.27 Å) and 4 Ta (2 at 2.87 and 2 at 3.31 Å)", "Nb1": "6 Ta (4 at 2.77 and 2 at 3.28 Å), 4 Ti at 2.88 Å and 4 Nb (2 at 3.31 and 2 at 3.34 Å)", "Nb2": "6 Nb (2 at 2.67 and 4 at 3.31 to 3.41 Å), 5 Ti (2 at 2.83, 2 at 2.93 and 1 at 3.23 Å) and 3 Ta (2 at 2.90 and 1 at 3.29 Å)"}, "lowest_mixture_of_other_formulas": [{"formula": "Ta2Nb3", "space_group": "C2/m", "share_of_atoms": 0.714, "formation_energy_eV_per_atom": -0.005, "structure_is_by_analogy": true}, {"formula": "Ti", "share_of_atoms": 0.286}], "energy_above_that_mixture_meV_per_atom": 54}, "notes_on_the_results": {"notes": ["No lower state came from starting with parallel or opposed spins."]}, "run_times": {"relaxation_and_ground_state": ["The learned potential PET-MAD, first guess at the structure, which DFT may not use (7 atoms): 12 s on 4 vCPUs (AMD EPYC).", "r²SCAN single point, 16 runs (7 atoms): from 11 s (80 k-points, spin-polarised) to 36 s (288 k-points, spin-polarised, light settings) on 4 vCPUs (AMD EPYC), summing to 6.7 min.", "r²SCAN single point, 5 runs: from 12 s (7 atoms, 750 k-points) to 32 s (14 atoms, 144 k-points, spin-polarised, light settings) on 16 vCPUs, summing to 96 s.", "r²SCAN relaxation, 2 runs (7 atoms): 12 s (400 k-points, 7 steps) and 18 s (750 k-points, 4 steps) on 16 vCPUs (AMD EPYC).", "r²SCAN single point with band energies (7 atoms, 384 k-points, bands at 482 k-points): 12 s on 16 vCPUs (AMD EPYC).", "r²SCAN single point with density of states (7 atoms, 162 k-points, 1,296-point k-mesh for the density of states): 11 s on 16 vCPUs (AMD EPYC).", "r²SCAN+SOC single point with density of states (7 atoms, 162 k-points, 1,296-point k-mesh for the density of states): 24 s on 16 vCPUs (Intel Xeon).", "Together these used 74 vCPU-minutes."]}}